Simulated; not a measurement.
{"formula": "Sr3SeO6", "space_group": "P2_1/c", "property": "electric field gradients and quadrupole couplings", "method": {"name": "r²SCAN", "program": "dft", "known_error": "In our tests on 74 crystals, 83 quadrupole couplings of various elements lay typically 10% from the measured ones, and within 25% four times in five, though small ones can be far off."}, "notes": ["The gradients are for atoms at rest. Vzz is the tensor's principal value of largest size. A coupling is the size of eQVzz/h, for the isotope's tabulated quadrupole moment Q (Stone, IAEA, INDC(NDS)-0833, 2021). A site's number counts its element's sites in the structure's order.", "The remaining notes are on the crystal's structure and ground state.", "The crystal lies 26 meV per atom above another structure of this formula, one built by analogy with a form of Sr₃WO₆, in space group Cc.", "The gap in r²SCAN is typically 20 to 30% too narrow, by our tests."], "caution": "Some of these results are doubtful; see the notes after them.", "structure": {"cell": {"a": 5.78, "b": 5.84, "c": 9.974, "beta": 124.71}, "sites": [["Sr", "2a", 0, 0, 0], ["Sr", "4e", 0.26, 0.0369, 0.7506], ["Se", "2d", 0.5, 0, 0.5], ["O", "4e", 0.2116, 0.0236, 0.2869], ["O", "4e", 0.2881, 0.6816, 0.0368], ["O", "4e", 0.3694, 0.2494, 0.0452]], "relaxed_in": "r²SCAN", "starting_structure": "a calculated one from the Alexandria database"}, "values": {"sites": {"Sr1": {"Vzz_1e21_V_per_m2": 0.89, "asymmetry": 0.17, "isotope": "87Sr", "quadrupole_coupling_size_MHz": 6.59, "highest_NQR_line_MHz": 1.09}, "Sr2": {"Vzz_1e21_V_per_m2": -4.38, "asymmetry": 0.27, "isotope": "87Sr", "quadrupole_coupling_size_MHz": 32.3, "highest_NQR_line_MHz": 5.35}, "Se": {"Vzz_1e21_V_per_m2": 0.29, "asymmetry": 0.93}, "O1": {"Vzz_1e21_V_per_m2": 14.2, "asymmetry": 0.07, "Vzz_axis": "towards a neighbouring Se", "isotope": "17O", "quadrupole_coupling_size_MHz": 8.76, "highest_NQR_line_MHz": 2.63}, "O2": {"Vzz_1e21_V_per_m2": 14.0, "asymmetry": 0.12, "Vzz_axis": "towards a neighbouring Se", "isotope": "17O", "quadrupole_coupling_size_MHz": 8.65, "highest_NQR_line_MHz": 2.59}, "O3": {"Vzz_1e21_V_per_m2": 14.1, "asymmetry": 0.14, "Vzz_axis": "towards a neighbouring Se", "isotope": "17O", "quadrupole_coupling_size_MHz": 8.73, "highest_NQR_line_MHz": 2.61}}}, "ground_state": {"method": "r²SCAN", "program": "dft", "energy_above_hull_meV_per_atom": 26, "magnetic_order": "none"}, "notes_on_the_results": {"notes": ["By Löwdin's projections, O1's p orbital along the axis of Vzz holds 1.41 electrons, and the two across it 1.78 each on average; O2's p orbital along the axis of Vzz holds 1.41 electrons, and the two across it 1.78 each on average; O3's p orbital along the axis of Vzz holds 1.41 electrons, and the two across it 1.78 each on average. These counts move charge from anions to cations, so they compare only between sites with like neighbours, and to about 0.03 electron. In our tests such counts followed large changes of a gradient, but not always those of about 10%.", "Where the asymmetry is near 1, Vzz's sign and axis say little."]}, "run_times": {"this_property": ["r²SCAN single point with electric field gradients (20 atoms, 150 k-points): 7 s on 16 vCPUs (AMD EPYC).", "r²SCAN single point (20 atoms, 150 k-points): 10 s on 16 vCPUs (AMD EPYC).", "Together these used 4.5 vCPU-minutes."]}}